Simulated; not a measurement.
{"material": "amorphous Al₀.₆Ti₀.₄O₁.₇ on GaN", "family": "amorphous insulators on GaN and silicon carbide", "design": {"channel": "GaN", "host": "Al", "guest": "Ti", "share": 0.4, "nitrogen": 0}, "what": "one cell of amorphous Al₀.₆Ti₀.₄O₁.₇", "formula": "Al26Ti17O73", "method": "Quenched from the melt with the learned potential PET-MAD, which also gave the vibrations, and relaxed with its cell in r²SCAN (our DFT code). The gap with vibrations is from one snapshot, so its difference from the gap at rest is noisy. A gap is at Γ. It passes over one filled level for every 20 anions, and up to as many empty ones that are spread over fewer than ten atoms. The optical permittivity is from r²SCAN in VASP.", "check_against_measurements": {"summary": "Barriers for holes were compared with 18 photoemission values from three groups, mostly of simple oxides on GaN. A change of insulator within one group's values was 0.63 eV off, against 1.03 eV for predicting no change, but among the metal oxides alone it was hardly better than predicting no change. Barriers for electrons failed the same check (1.6 eV off, no better than no change), and oxynitrides, the interface's own dipole and the other properties are unchecked.", "properties": {"barrier for holes": {"bar": "missed, with an error in a change of 0.63 eV, where 0.5 was allowed and predicting no change gives 1.03", "least_change_taken_as_resolved": "0.65 eV"}}, "failed": {"barrier for electrons": "an error in a change of 1.63 eV, against a bar of 0.50 and 1.60 for predicting no change"}}, "known_limit": "Against 12 measured cases on GaN and SiC, ten of this method's conduction edges were within about 0.8 eV, as often high as low. MgO's was about 3 eV too low, and that of an oxide of Al and Ti 1.5 eV too high. So a change in the barrier for electrons between insulators was no better than predicting none.", "caveats": ["By our own rule, a cell is partly crystallised if its cations' strongest Bragg peak is over half a perfect crystal's. Glassy ones have 0.15 to 0.4 of it, and some lie between.", "The hybrid's gaps of these glasses can miss those of real films by about 2 eV either way. Silica's is 9.9 eV against a measured 8.9 (Afanas'ev and Stesmans, 2000), and MgO's barriers on GaN are 2.3 eV for holes and 0.1 for electrons, against a measured 1.2 and 2.8 (Supardan and colleagues, 2019)."], "quench_ps": 14.1, "partly_crystallised": false, "density_g_cm3": 3.106, "optical_permittivity_zz": 3.375, "gap_ev": {"r2scan": 3.431, "hse06": 4.732, "dielectric_dependent_pbe0": 5.95, "dielectric_dependent_pbe0_with_vibrations": 5.627}, "cations": {"Al": {"anions_around": 4.5, "median_bond_angstrom": 1.796}, "Ti": {"anions_around": 5.294, "median_bond_angstrom": 1.927}}, "largest_force_left_ev_angstrom": 0.017, "structure_from_learned_potential": {"lattice_angstrom": [[11.317, 0.0, 0.0], [0.0, 11.317, 0.0], [0.0, 0.0, 11.317]], "sites_fractional": [["O", 0.1983, 0.7243, 0.8209], ["Al", 0.6053, 0.9244, 0.5563], ["O", 0.214, 0.5514, 0.1048], ["O", 0.9097, 0.4454, 0.7256], ["Al", 0.8072, 0.4653, 0.6096], ["O", 0.4474, 0.5926, 0.245], ["Ti", 0.0584, 0.9612, 0.0913], ["Ti", 0.3657, 0.8613, 0.0964], ["Ti", 0.5747, 0.8038, 0.8495], ["O", 0.9475, 0.1988, 0.3848], ["O", 0.0646, 0.2584, 0.8096], ["Al", 0.0676, 0.7752, 0.8862], ["O", 0.1689, 0.1739, 0.4202], ["Ti", 0.5522, 0.0629, 0.0059], ["O", 0.6546, 0.0832, 0.8871], ["Ti", 0.49, 0.2869, 0.127], ["Al", 0.4343, 0.9041, 0.3735], ["Al", 0.5201, 0.2686, 0.3849], ["O", 0.4155, 0.1495, 0.044], ["Ti", 0.1055, 0.701, 0.198], ["O", 0.3688, 0.2445, 0.4227], ["O", 0.8535, 0.9975, 0.709], ["O", 0.6264, 0.5016, 0.4387], ["O", 0.7006, 0.8382, 0.9527], ["O", 0.0262, 0.0587, 0.2327], ["Ti", 0.6422, 0.0699, 0.2898], ["O", 0.1006, 0.0815, 0.6478], ["O", 0.7906, 0.9583, 0.2996], ["Ti", 0.9569, 0.9466, 0.3412], ["O", 0.478, 0.9207, 0.9687], ["O", 0.6312, 0.3946, 0.8909], ["Ti", 0.9361, 0.5207, 0.88], ["O", 0.069, 0.298, 0.5669], ["O", 0.0185, 0.783, 0.6198], ["O", 0.4975, 0.1535, 0.2633], ["O", 0.071, 0.7913, 0.0374], ["O", 0.3907, 0.7068, 0.0092], ["Al", 0.663, 0.6583, 0.493], ["Ti", 0.2465, 0.1258, 0.0053], ["O", 0.2659, 0.7573, 0.1805], ["O", 0.5553, 0.3074, 0.5351], ["Al", 0.6791, 0.233, 0.5948], ["Al", 0.2406, 0.2881, 0.5117], ["O", 0.7936, 0.7637, 0.1755], ["Al", 0.9799, 0.439, 0.2302], ["Al", 0.302, 0.1316, 0.3359], ["Ti", 0.2477, 0.4419, 0.9917], ["O", 0.4562, 0.8545, 0.5252], ["O", 0.0551, 0.8527, 0.241], ["O", 0.8479, 0.4139, 0.301], ["O", 0.9942, 0.6559, 0.8144], ["Al", 0.8249, 0.2932, 0.3864], ["O", 0.0601, 0.4483, 0.9511], ["O", 0.6884, 0.5397, 0.155], ["Al", 0.0301, 0.2783, 0.9724], ["Al", 0.94, 0.6945, 0.5146], ["O", 0.451, 0.4619, 0.6974], ["O", 0.9076, 0.7825, 0.392], ["O", 0.6536, 0.6905, 0.3379], ["O", 0.7049, 0.8169, 0.5023], ["Al", 0.4148, 0.7334, 0.615], ["Al", 0.0435, 0.3678, 0.7006], ["O", 0.6226, 0.2327, 0.0544], ["Al", 0.7587, 0.8039, 0.342], ["Al", 0.5784, 0.5011, 0.7955], ["O", 0.6503, 0.0756, 0.5931], ["O", 0.0123, 0.3086, 0.1403], ["O", 0.8329, 0.5851, 0.9734], ["O", 0.2026, 0.2874, 0.9877], ["O", 0.0755, 0.1117, 0.0137], ["O", 0.5282, 0.636, 0.5736], ["Ti", 0.1284, 0.6524, 0.6737], ["O", 0.6685, 0.4722, 0.6721], ["Al", 0.8177, 0.6154, 0.1234], ["Al", 0.0402, 0.15, 0.5091], ["O", 0.2641, 0.4445, 0.5154], ["O", 0.9665, 0.5862, 0.1768], ["O", 0.596, 0.6475, 0.8426], ["O", 0.9883, 0.9956, 0.4866], ["O", 0.3118, 0.9871, 0.3683], ["Al", 0.2973, 0.4385, 0.6854], ["O", 0.1501, 0.6306, 0.3296], ["Al", 0.71, 0.0467, 0.7404], ["Al", 0.1475, 0.5103, 0.4288], ["O", 0.9018, 0.9608, 0.0465], ["Al", 0.3365, 0.6752, 0.8654], ["O", 0.3959, 0.3983, 0.061], ["Al", 0.1805, 0.1713, 0.7483], ["O", 0.2401, 0.9677, 0.0748], ["O", 0.6498, 0.0099, 0.1296], ["O", 0.7993, 0.3245, 0.5379], ["O", 0.0971, 0.3976, 0.329], ["Ti", 0.0808, 0.2199, 0.2611], ["O", 0.6919, 0.2044, 0.3674], ["O", 0.5335, 0.3703, 0.266], ["Ti", 0.9971, 0.9474, 0.6785], ["O", 0.4594, 0.8722, 0.2199], ["O", 0.8113, 0.6088, 0.5439], ["O", 0.0472, 0.5804, 0.5298], ["O", 0.0443, 0.9126, 0.823], ["Ti", 0.7186, 0.2667, 0.9053], ["O", 0.6213, 0.8995, 0.7231], ["O", 0.7268, 0.2175, 0.7427], ["Al", 0.5468, 0.4671, 0.5692], ["O", 0.3151, 0.5175, 0.8624], ["O", 0.264, 0.097, 0.8538], ["Al", 0.3454, 0.6266, 0.1417], ["O", 0.422, 0.7641, 0.7688], ["O", 0.2733, 0.277, 0.671], ["O", 0.5741, 0.9787, 0.3976], ["Ti", 0.7664, 0.894, 0.0831], ["O", 0.1479, 0.4873, 0.7135], ["O", 0.2703, 0.6726, 0.6063], ["Ti", 0.5923, 0.539, 0.2763], ["O", 0.8683, 0.301, 0.9437], ["O", 0.231, 0.186, 0.2056]]}, "structure_after_r2scan": {"lattice_angstrom": [[11.287, 0.061, -0.056], [0.061, 11.125, -0.082], [-0.056, -0.082, 11.426]], "sites_fractional": [["O", 0.1978, 0.7218, 0.8208], ["Al", 0.604, 0.9285, 0.555], ["O", 0.2034, 0.5547, 0.0994], ["O", 0.9089, 0.4455, 0.726], ["Al", 0.8078, 0.466, 0.6093], ["O", 0.4497, 0.5973, 0.2487], ["Ti", 0.0616, 0.9556, 0.0943], ["Ti", 0.3687, 0.8477, 0.1012], ["Ti", 0.5757, 0.8083, 0.848], ["O", 0.9474, 0.1947, 0.3853], ["O", 0.0677, 0.2578, 0.8116], ["Al", 0.0689, 0.7785, 0.8855], ["O", 0.1714, 0.1706, 0.4204], ["Ti", 0.547, 0.0648, 0.0058], ["O", 0.6479, 0.0878, 0.8871], ["Ti", 0.4847, 0.2986, 0.1259], ["Al", 0.4372, 0.8996, 0.3702], ["Al", 0.5207, 0.2677, 0.3855], ["O", 0.4131, 0.161, 0.041], ["Ti", 0.1134, 0.6923, 0.1967], ["O", 0.3718, 0.2388, 0.4266], ["O", 0.8516, 1.0, 0.7089], ["O", 0.6275, 0.5024, 0.4394], ["O", 0.7049, 0.843, 0.9476], ["O", 0.0313, 0.0568, 0.2334], ["Ti", 0.6388, 0.0695, 0.2864], ["O", 0.1033, 0.0791, 0.6471], ["O", 0.7905, 0.9625, 0.3001], ["Ti", 0.959, 0.9474, 0.3395], ["O", 0.4783, 0.9193, 0.9696], ["O", 0.6283, 0.3981, 0.8922], ["Ti", 0.9318, 0.5272, 0.8775], ["O", 0.0698, 0.2963, 0.5688], ["O", 0.0173, 0.7837, 0.6201], ["O", 0.4921, 0.1526, 0.2595], ["O", 0.0747, 0.79, 0.0356], ["O", 0.3936, 0.6948, 0.0065], ["Al", 0.6638, 0.6615, 0.4924], ["Ti", 0.2468, 0.1197, 0.0058], ["O", 0.2737, 0.7449, 0.1788], ["O", 0.5549, 0.3101, 0.5346], ["Al", 0.6777, 0.2378, 0.6001], ["Al", 0.2446, 0.2832, 0.5157], ["O", 0.7899, 0.7651, 0.1747], ["Al", 0.9756, 0.4377, 0.2341], ["Al", 0.3066, 0.1287, 0.3332], ["Ti", 0.2309, 0.4455, 0.9829], ["O", 0.4555, 0.8584, 0.5241], ["O", 0.0566, 0.8481, 0.2387], ["O", 0.8457, 0.4132, 0.3058], ["O", 0.9899, 0.6614, 0.814], ["Al", 0.8235, 0.2907, 0.3888], ["O", 0.0563, 0.4488, 0.9478], ["O", 0.687, 0.5366, 0.1542], ["Al", 0.0279, 0.2734, 0.9746], ["Al", 0.9388, 0.6961, 0.5128], ["O", 0.4522, 0.4666, 0.6959], ["O", 0.9079, 0.7816, 0.3894], ["O", 0.6555, 0.6923, 0.3387], ["O", 0.7068, 0.8211, 0.5019], ["Al", 0.4142, 0.7384, 0.6152], ["Al", 0.0434, 0.3663, 0.7021], ["O", 0.6185, 0.2417, 0.0583], ["Al", 0.7587, 0.8074, 0.3417], ["Al", 0.5799, 0.5024, 0.7931], ["O", 0.6478, 0.0797, 0.5945], ["O", 0.0121, 0.3086, 0.1413], ["O", 0.8291, 0.5888, 0.9731], ["O", 0.2049, 0.2879, 0.9923], ["O", 0.0775, 0.1107, 0.0146], ["O", 0.5297, 0.6407, 0.5732], ["Ti", 0.1283, 0.6543, 0.6718], ["O", 0.6694, 0.4709, 0.6716], ["Al", 0.8151, 0.6142, 0.1234], ["Al", 0.0425, 0.1477, 0.508], ["O", 0.2649, 0.442, 0.5182], ["O", 0.9643, 0.5838, 0.1768], ["O", 0.5993, 0.6504, 0.8409], ["O", 0.9916, 0.9914, 0.4858], ["O", 0.3114, 0.9799, 0.3574], ["Al", 0.2988, 0.4378, 0.6912], ["O", 0.1537, 0.6265, 0.3303], ["Al", 0.7067, 0.0492, 0.7412], ["Al", 0.1489, 0.508, 0.4308], ["O", 0.9038, 0.9612, 0.0503], ["Al", 0.3385, 0.6732, 0.8626], ["O", 0.3914, 0.43, 0.073], ["Al", 0.1835, 0.1676, 0.7503], ["O", 0.2448, 0.9637, 0.077], ["O", 0.6496, 0.0133, 0.1263], ["O", 0.7996, 0.3214, 0.5396], ["O", 0.0947, 0.3951, 0.3312], ["Ti", 0.0833, 0.2199, 0.2624], ["O", 0.6878, 0.2068, 0.3633], ["O", 0.5274, 0.3715, 0.2684], ["Ti", 0.9966, 0.9494, 0.6799], ["O", 0.4699, 0.8649, 0.2191], ["O", 0.8116, 0.6103, 0.5454], ["O", 0.0469, 0.5801, 0.5282], ["O", 0.0468, 0.9173, 0.823], ["Ti", 0.7149, 0.2667, 0.9092], ["O", 0.6187, 0.9029, 0.7213], ["O", 0.7252, 0.2205, 0.7464], ["Al", 0.5462, 0.4714, 0.568], ["O", 0.3123, 0.5116, 0.8569], ["O", 0.2661, 0.0912, 0.8551], ["Al", 0.3562, 0.5963, 0.1298], ["O", 0.4208, 0.7656, 0.7688], ["O", 0.2762, 0.2739, 0.6748], ["O", 0.5732, 0.9811, 0.3971], ["Ti", 0.7669, 0.8954, 0.081], ["O", 0.1466, 0.4878, 0.7121], ["O", 0.2694, 0.6764, 0.6066], ["Ti", 0.5943, 0.5404, 0.2781], ["O", 0.8667, 0.2928, 0.9472], ["O", 0.2326, 0.1878, 0.2078]]}, "run_times": ["r²SCAN and HSE06 on the channel's crystal in our DFT code (4 atoms): 11 s on 16 vCPUs (Intel Xeon).", "melt, quench and vibrations of the glass with PET-MAD, 6 runs (116 atoms): 2,642 to 3,675 s each on 4 vCPUs (AMD EPYC).", "r²SCAN relaxation of the glass in our DFT code, 6 runs (116 atoms): 158 to 396 s each on 16 vCPUs (AMD EPYC, Intel Xeon).", "levels of the glass in our DFT code, once with HSE06 and twice with dielectric-dependent PBE0, 6 runs (116 atoms): 231 to 496 s each on 16 vCPUs (AMD EPYC, Intel Xeon).", "melt and quench of the insulator on the channel with PET-MAD, 10 runs (293 atoms): 660 to 1,867 s each on 16 vCPUs (AMD EPYC, Intel Xeon).", "r²SCAN relaxation of the stack in our DFT code, 10 runs (383 atoms): 359 to 759 s each on 16 vCPUs (AMD EPYC, Intel Xeon)."]}